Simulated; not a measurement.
{"formula": "C10H12O2S4W", "space_group": "P-1", "property": "effective masses", "method": {"name": "r²SCAN+rVV10 without spin–orbit coupling or phonons, as the bare bands' conductivity masses, averaged over each edge's carriers at 300 K", "program": "The DFT code and BoltzTraP2 26.3.1", "known_error": "We have no test on crystals of molecules or on bands as narrow as its electrons', whose masses depend strongly on the functional, and whose real carriers often hop as small polarons."}, "notes": ["A carrier's mass is the harmonic mean over directions.", "The distance to the next band is the least at one k-point, among the states within 0.1 eV of the edge.", "Values are capped at 50 mₑ. A heavier mass is only rough, and the interpolation's noise can make it far too light.", "Coordinates of k are in the reciprocal axes of the conventional cell."], "caution": "The crystal's structure or ground state is in some doubt; see the notes after the results.", "structure": {"cell": {"a": 7.021, "b": 7.407, "c": 13.534, "alpha": 93.62, "beta": 92.47, "gamma": 95.35}, "sites": [["W", "2i", 0.2252, 0.2753, 0.2361], ["H", "2i", 0.0742, 0.7791, 0.4827], ["H", "2i", 0.1509, 0.6256, 0.109], ["H", "2i", 0.1685, 0.358, 0.8396], ["H", "2i", 0.1476, 0.8637, 0.121], ["H", "2i", 0.222, 0.1307, 0.8459], ["H", "2i", 0.234, 0.3193, 0.5848], ["H", "2i", 0.2988, 0.7649, 0.0356], ["H", "2i", 0.2844, 0.9114, 0.4528], ["H", "2i", 0.2922, 0.7666, 0.5511], ["H", "2i", 0.3763, 0.2735, 0.4827], ["H", "2i", 0.3745, 0.1339, 0.584], ["H", "2i", 0.4008, 0.3105, 0.8789], ["C", "2i", 0.0002, 0.7386, 0.9897], ["C", "2i", 0.0422, 0.1029, 0.3004], ["C", "2i", 0.1593, 0.7484, 0.0677], ["C", "2i", 0.1883, 0.2671, 0.987], ["C", "2i", 0.2283, 0.7794, 0.477], ["C", "2i", 0.2487, 0.2674, 0.8823], ["C", "2i", 0.2788, 0.6293, 0.4065], ["C", "2i", 0.3702, 0.2736, 0.5634], ["C", "2i", 0.3981, 0.0799, 0.2514], ["C", "2i", 0.4653, 0.6069, 0.387], ["O", "2i", 0.0595, 1.0012, 0.6631], ["O", "2i", 0.4938, 0.9636, 0.2608], ["S", "2i", 0.0594, 0.7373, 0.868], ["S", "2i", 0.0961, 0.4824, 0.3511], ["S", "2i", 0.3639, 0.2652, 0.0787], ["S", "2i", 0.484, 0.5615, 0.6977]], "relaxed_in": "r²SCAN+rVV10", "starting_structure": "a measured one from the Crystallography Open Database"}, "values": {"electron_mass_mₑ": 7.3, "electron_masses_by_direction_mₑ": {"at 10° from [1−1−1]": 3.6, "at 30° from [111]": 8.0, "at 24° from b": "over 50"}, "electron_density_of_states_mass_mₑ": 7.9, "effective_density_of_conduction_states_at_300_K_per_cm3": 5.6e+20, "conduction_bottom_at": "zone-boundary point k = (0, 0.5, −0.5)", "distance_to_the_next_conduction_band_eV": 0.01, "hole_mass_mₑ": 2.4, "hole_masses_by_direction_mₑ": {"at 11° from [111]": 1.3, "at 16° from b": 2.4, "at 17° from a": 20}, "hole_density_of_states_mass_mₑ": 3.2, "effective_density_of_valence_states_at_300_K_per_cm3": 1.4e+20, "valence_top_at": "Γ", "distance_to_the_next_valence_band_eV": 0.16}, "ground_state": {"method": "r²SCAN+rVV10", "program": "dft", "energy_above_hull_meV_per_atom": 193, "magnetic_order": "none"}, "notes_on_the_results": {"notes": ["The conduction band comes within 0.02 eV of its bottom at Γ too.", "Electrons, whose edge lies at the zone-boundary point k = (0, 0.5, −0.5): 3.61 mₑ at 10° from [1−1−1], 7.97 at 30° from [111] and 110 at 24° from b, with a harmonic mean of 7.29. Their band comes within 0.02 eV of that edge at Γ, where the gap counts as direct. Their density-of-states mass, with all bands and valleys, is 7.90 mₑ. At the edge's own wavevector, the next band lies 0.13 eV higher. Among the states within 0.1 eV of the edge, that vertical distance falls to about 0.01 eV.", "The remaining notes are on the crystal's structure and ground state.", "In our tests on crystals of molecules, so narrow a gap in r²SCAN+rVV10 was typically 25 to 40% narrower than HSE06's."]}, "run_times": {"this_property": ["r²SCAN+rVV10 single point with band energies, 6 runs (58 atoms, 18 k-points): from 8 s (bands at 1 k-point) to 62 s (bands at 320 k-points) on 16 vCPUs, summing to 3.4 min.", "BoltzTraP2, band interpolation and Boltzmann transport (58 atoms, 5 bands, 580 irreducible k-points): 4 s on 4 vCPUs (Intel Xeon).", "Together these used 55 vCPU-minutes."]}}